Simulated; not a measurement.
{"formula": "Mg5Ag", "space_group": "R32", "property": "electric field gradients and quadrupole couplings", "method": {"name": "r²SCAN", "program": "dft", "known_error": "In our tests on 74 crystals, 83 quadrupole couplings of various elements lay typically 10% from the measured ones, and within 25% four times in five, though small ones can be far off."}, "notes": ["The gradients are for atoms at rest. Vzz is the tensor's principal value of largest size. A coupling is the size of eQVzz/h, for the isotope's tabulated quadrupole moment Q (Stone, IAEA, INDC(NDS)-0833, 2021). A site's number counts its element's sites in the structure's order."], "caution": "Some of these results are doubtful; see the notes after them.", "structure": {"cell": {"a": 5.373, "c": 14.881}, "sites": [["Mg", "6c", 0, 0, 0.1646], ["Mg", "9d", 0.6574, 0, 0], ["Ag", "3b", 0, 0, 0.5]], "relaxed_in": "r²SCAN", "starting_structure": "a calculated one from the Alexandria database"}, "values": {"sites": {"Mg1": {"Vzz_1e21_V_per_m2": -0.21, "asymmetry": 0.0, "Vzz_axis": "along c", "isotope": "25Mg", "quadrupole_coupling_size_MHz": 1.02, "highest_NQR_line_MHz": 0.306}, "Mg2": {"Vzz_1e21_V_per_m2": 0.07, "asymmetry": 0.95, "Vzz_axis": "at right angles to c", "isotope": "25Mg", "quadrupole_coupling_size_MHz": 0.347, "highest_NQR_line_MHz": 0.092}, "Ag": {"Vzz_1e21_V_per_m2": 0.72, "asymmetry": 0.0}}}, "ground_state": {"method": "r²SCAN", "program": "dft", "energy_above_hull_meV_per_atom": 37, "magnetic_order": "none"}, "notes_on_the_results": {"notes": ["At Mg2, a coarser mesh of k-points changes the gradient by 10%.", "At Ag, a coarser mesh of k-points may change the gradient by up to a quarter, or by 0.04 × 10²¹ V/m² where it is small.", "Where the asymmetry is near 1, Vzz's sign and axis say little.", "The remaining notes are on the crystal's structure and ground state.", "Another structure of this formula, one from the Materials Project in space group P-62m, lies 7 meV per atom below the crystal."]}, "run_times": {"this_property": ["r²SCAN single point with electric field gradients (6 atoms, 15×15×15 k-mesh): 9 s on 16 vCPUs (AMD EPYC).", "r²SCAN single point with electric field gradients (6 atoms, 12×12×12 k-mesh): 30 s on 4 vCPUs (Intel Xeon).", "Together these used 4.4 vCPU-minutes."]}}